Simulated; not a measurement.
{"formula": "La2NiAu", "space_group": "Pmn2_1", "property": "electric field gradients and quadrupole couplings", "method": {"name": "r²SCAN", "program": "our DFT code", "known_error": "These runs use's own PAW data, which differ from the ground state's."}, "notes": ["The gradients are for atoms at rest. Vzz is the tensor's principal value of largest size. A coupling is the size of eQVzz/h, for the isotope's tabulated quadrupole moment Q (Stone, IAEA, INDC(NDS)-0833, 2021). A site's number counts its element's sites in the structure's order.", "Spin–orbit coupling is left out, which can move the gradients at and beside Au. In our tests it moved some heavy elements' by next to nothing, and Bi's in Bi₂Se₃ by over half."], "caution": "Some of these results are doubtful; see the notes after them.", "structure": {"cell": {"a": 4.519, "b": 7.517, "c": 5.977}, "sites": [["La", "2a", 0, 0.055, 0], ["La", "2a", 0, 0.5777, 0.2134], ["Ni", "2a", 0, 0.2082, 0.5101], ["Au", "2a", 0, 0.7074, 0.7199]], "relaxed_in": "r²SCAN", "starting_structure": "a calculated one from the Open Quantum Materials Database"}, "values": {"sites": {"La1": {"Vzz_1e21_V_per_m2": 9.33, "asymmetry": 0.5, "isotope": "139La", "quadrupole_coupling_size_MHz": 46.5, "highest_NQR_line_MHz": 9.7}, "La2": {"Vzz_1e21_V_per_m2": 7.19, "asymmetry": 0.33, "isotope": "139La", "quadrupole_coupling_size_MHz": 35.8, "highest_NQR_line_MHz": 7.58}, "Ni": {"Vzz_1e21_V_per_m2": 3.28, "asymmetry": 0.87, "isotope": "61Ni", "quadrupole_coupling_size_MHz": 12.8, "highest_NQR_line_MHz": 7.18}, "Au": {"Vzz_1e21_V_per_m2": 22.9, "asymmetry": 0.43, "Vzz_axis": "at 87° to its shortest bond (to Ni)", "isotope": "197Au", "quadrupole_coupling_size_MHz": 303, "highest_NQR_line_MHz": 156}}}, "ground_state": {"method": "r²SCAN", "program": "our DFT code", "energy_above_hull_meV_per_atom": 37, "magnetic_order": "none"}, "notes_on_the_results": {"notes": ["By Löwdin's projections in our DFT code, Au's d orbitals hold 9.55 electrons, and dxy + dx²−y² − (dxz + dyz)/2 − dz² is −0.01, with z along the axis of Vzz. These counts move charge from anions to cations, so they compare only between sites with like neighbours, and to about 0.03 electron. A positive imbalance makes Vzz more positive, but uneven p orbitals, which aren't counted, often outweigh it.", "The gradient at Au is less sure than the known error says. Those of linear gold(I) were 11 to 38% too small, and those of square-planar gold(III) up to 1.9 mm/s off, most of all where the measured one is near zero.", "The gradient at Ni is less sure than the known error says. In our repeats of gradients over 0.3 × 10²¹ V/m² that passed our other checks, our DFT code's and VASP's sizes differed by over a quarter at 17 of 48 sites of Ni, against 4% of the sites of most other elements.", "At La1, La2 and Ni, a coarser mesh of k-points may change the gradient by up to a quarter, or by 0.04 × 10²¹ V/m² where it is small.", "Where the asymmetry is near 1, Vzz's sign and axis say little.", "The remaining notes are on the crystal's structure and ground state.", "The crystal lies 37 meV per atom above another structure of this formula, one built by analogy with a form of La₂NiSb, in space group Pnma."]}, "run_times": {"this_property": ["Our DFT code, r²SCAN single point with electric field gradients (8 atoms, 1,920 k-points): 94 s on 16 vCPUs (Intel Xeon).", "Our DFT code, r²SCAN single point with electric field gradients on a coarser k-mesh as a check (8 atoms, 960 k-points): 3.5 min on 4 vCPUs (Intel Xeon).", "Our DFT code, r²SCAN single point (8 atoms, 450 k-points): 2.1 min on 4 vCPUs (Intel Xeon).", "Together these used 47 vCPU-minutes."]}}